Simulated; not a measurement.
{"material": "amorphous SiO₂/largely crystalline HfO₂ with an oxide layer of 75% Lu and 25% Sc", "family": "dipole layers between amorphous silica and largely crystalline hafnia", "design": {"dopant": "Sc", "codopant": "Lu", "share": 75}, "added_cations_1e14_per_cm2": {"Lu": 5.44, "Sc": 1.81}, "method": "Learned potentials made this structure. NEP89 quenched the two films, and PET-MAD relaxed them, and then, with every mass set to 25 u, melted the middle of the stack at 5000 K, held it at 3200 K for 4.5 ps, cooled it to 1400 K in 9 ps and then to 100 K, and relaxed it. r²SCAN at 500 eV (PAW, Γ point, dipole correction) then relaxed it for up to 12 steps, towards 0.12 eV/Å. Atoms tagged 0 stayed where the potentials put them, and those tagged 2 moved as one body. The undoped stacks' and crystalline oxides' values were calculated beforehand in the DFT code, with the same PAW files. A threshold shift is the vacuum step of a blank, which is the same stack with a layer of HfO₂, less this stack's.", "check_against_measurements": "This method missed its check: for six elements, differences between mean shifts were 0.32 V off, where 0.25 was allowed and predicting no change gives 0.44. That supports a large change's direction, and not its size. The other quantities are unchecked. No measured shift was compared for Lu. Measured with Sc alone, in other stacks: −0.05 V for a whole film of its oxide, with fixed charge taken out (Adachi et al., ECS Transactions 11(4), 157, 2007).", "limits": "There is no silicon channel, gate metal or fixed charge, and the layer was put at the interface by hand. The potentials have no explicit long-range electrostatics. PET-MAD's energies favour large dipoles more than r²SCAN's do, so it probably exaggerates differences between layers. The slab's free faces can set its gap. The melt's height is fixed by an assumed volume for each oxide, which the added thickness mostly repeats.", "note": "This is one small glass. Its step scatters from glass to glass by 0.6 to 1.2 V, depending on the layer, so only the mean of many is a prediction. A state's shares are as the DFT code divides it among the atoms, and another division would give other shares.", "zero_of_the_shifts": "The blank only adds HfO₂ to HfO₂, which should shift nothing, yet its vacuum step lies 0.26 ± 0.05 V from that of the stack with no layer, for an unknown cause. So the zero of these shifts is unsure by about that much, and those from the blank were mostly more negative than the measured ones. This layer's mean shift is negative from the blank and positive from the stack with no layer, so the calculation doesn't show which way it moves a threshold.", "threshold_shift_of_all_cells_V": {"mean": -0.256, "standard_error": 0.078, "cells": 124, "mean_from_the_stack_with_no_layer": 0.012}, "r2SCAN": {"vacuum_step_hafnia_less_silica_eV": -1.178, "slab_gap_eV": 3.88, "highest_filled_state_shares": {"O": 0.94, "Si": 0.0, "Hf": 0.04, "Lu": 0.01, "Sc": 0.01}, "lowest_empty_state_shares": {"O": 0.4, "Si": 0.0, "Hf": 0.6, "Lu": 0.0, "Sc": 0.0}, "threshold_shift_V": -0.462, "largest_force_left_eV_per_angstrom": 0.049, "dopants": {"Lu": {"effective_coordination_number": 4.95, "oxygen_bond_angstrom": 2.194, "share_of_its_oxygens_on_Si": 0.5, "share_of_its_oxygens_on_Hf": 0.46}, "Sc": {"effective_coordination_number": 5.25, "oxygen_bond_angstrom": 2.084, "share_of_its_oxygens_on_Si": 0.27, "share_of_its_oxygens_on_Hf": 0.73}}, "Si_O_Si_bridges": 42, "oxygens_on_one_Si": 11, "O_O_bonds": 0}, "HSE06_on_that_structure": {"vacuum_step_hafnia_less_silica_eV": -1.3, "slab_gap_eV": 4.884}, "structure_from_the_learned_potentials": {"cell_angstrom": [10.5, 10.5, 29.0], "elements": "O O Si O Si O Si O O O O Si O Si O O Si O O O O O O Si O O O O Si O O O Si Si Si O O Si O O Si O Si O O Si Si O O Si O Si Si O Si Si O O O O O O O O O O O Si O O Si Si O O Hf Hf O O O Hf Hf O O O O Hf Hf O Hf O Hf Hf O O O O O O O Hf Hf O O O O O O O O O Hf Hf O O O Hf Hf O O Hf O Hf O O O O Hf O Hf Hf O Hf Hf O O O O O Hf O Hf O O O Lu O O O O O Lu O Sc Lu O Sc Lu O O O O Lu Lu O", "tags": "00001100111011010101000000110000100001011011001110101111010001100100101011122122111212212221211121221111211112211212122221222111222112221212122111111111111111111111", "positions_angstrom": [[2.664, 7.051, 7.48], [5.564, 3.476, 7.951], [6.219, 0.589, 6.981], [2.446, 10.055, 8.891], [4.119, 3.929, 11.848], [8.725, 1.609, 10.182], [6.163, 3.412, 6.45], [1.375, 8.033, 5.447], [0.96, 9.981, 13.746], [6.608, 6.542, 10.043], [9.749, 8.947, 11.852], [8.824, 4.387, 7.268], [4.726, 5.467, 11.829], [8.89, 1.805, 13.217], [7.292, 1.156, 8.093], [0.788, 2.687, 10.082], [5.41, 6.345, 5.957], [4.083, 7.082, 9.85], [6.736, 7.254, 5.648], [0.993, 8.133, 10.074], [0.376, 8.959, 7.698], [8.032, 5.595, 7.948], [9.531, 3.603, 8.509], [0.558, 3.048, 8.531], [3.46, 4.846, 8.529], [6.916, 9.828, 6.246], [5.39, 5.391, 18.206], [6.19, 0.516, 10.556], [0.179, 8.973, 6.1], [4.008, 6.889, 5.263], [3.392, 2.081, 8.551], [5.607, 4.732, 5.633], [10.283, 1.496, 10.592], [7.649, 8.38, 6.438], [3.836, 6.4, 8.407], [9.908, 4.815, 6.128], [5.872, 1.86, 5.984], [1.954, 0.15, 14.93], [5.21, 6.528, 7.556], [0.373, 6.594, 12.145], [6.509, 3.225, 13.608], [7.77, 8.082, 8.049], [5.272, 6.81, 10.954], [9.147, 7.006, 10.05], [9.162, 8.438, 5.801], [3.307, 0.58, 7.929], [7.882, 6.801, 9.061], [3.562, 10.262, 14.9], [10.248, 1.88, 12.21], [0.934, 4.253, 6.022], [2.62, 3.884, 12.374], [4.21, 3.451, 8.815], [7.313, 1.053, 9.698], [8.804, 0.214, 13.535], [0.994, 9.428, 9.135], [9.912, 9.498, 13.365], [0.987, 2.714, 5.401], [4.508, 3.363, 10.391], [1.383, 4.032, 7.552], [1.86, 5.415, 5.389], [4.829, 0.07, 7.677], [0.243, 0.081, 10.033], [1.631, 9.88, 16.355], [2.594, 0.757, 6.474], [7.766, 3.491, 6.469], [7.667, 2.629, 12.56], [0.278, 0.039, 5.593], [2.464, 6.873, 5.86], [5.483, 7.731, 12.234], [0.528, 1.597, 7.782], [10.303, 7.595, 11.065], [1.073, 1.298, 6.252], [9.338, 2.574, 14.563], [10.066, 4.99, 18.054], [8.803, 5.156, 19.649], [2.431, 8.593, 23.316], [0.96, 8.596, 21.923], [7.595, 8.776, 17.824], [8.931, 8.604, 21.716], [2.433, 1.591, 23.316], [8.738, 8.653, 19.599], [10.037, 10.489, 19.935], [7.754, 3.7, 16.796], [1.285, 10.344, 23.737], [9.822, 1.915, 18.046], [2.432, 5.089, 23.314], [10.348, 3.342, 22.201], [1.839, 1.744, 17.989], [7.685, 5.095, 23.3], [3.73, 6.842, 23.686], [5.095, 6.844, 22.21], [3.345, 1.426, 19.458], [3.729, 10.342, 23.691], [7.62, 3.577, 19.671], [2.15, 5.155, 18.339], [7.66, 6.78, 19.364], [8.932, 1.594, 21.718], [9.527, 10.392, 16.511], [0.964, 5.092, 21.918], [5.093, 10.343, 22.213], [3.77, 4.947, 19.57], [7.542, 10.303, 19.863], [4.385, 0.822, 17.832], [4.367, 6.82, 20.158], [3.677, 8.597, 21.73], [3.046, 7.06, 14.55], [10.23, 6.808, 20.059], [4.898, 3.241, 19.822], [6.513, 2.104, 14.764], [6.207, 8.595, 21.917], [5.096, 3.343, 22.21], [0.913, 3.423, 18.593], [10.133, 3.353, 20.143], [6.209, 1.592, 21.924], [0.228, 4.859, 14.544], [10.35, 6.844, 22.199], [3.601, 8.662, 19.607], [8.982, 6.847, 23.668], [6.539, 10.342, 23.735], [7.684, 8.595, 23.302], [8.935, 5.096, 21.715], [6.424, 7.052, 17.502], [1.285, 3.344, 23.737], [8.98, 10.346, 23.679], [3.681, 1.59, 21.73], [2.226, 10.198, 19.468], [0.513, 0.128, 17.974], [2.513, 7.798, 18.119], [7.687, 1.592, 23.306], [10.347, 10.346, 22.203], [3.729, 3.339, 23.686], [6.131, 10.29, 18.297], [8.582, 1.674, 19.657], [6.209, 5.095, 21.916], [6.54, 3.347, 23.731], [1.287, 6.841, 23.732], [4.98, 8.549, 18.076], [8.98, 3.345, 23.672], [0.8, 6.748, 18.141], [3.681, 5.09, 21.73], [6.149, 3.488, 17.986], [0.963, 1.595, 21.921], [6.541, 6.846, 23.73], [4.808, 10.331, 20.09], [8.132, 1.491, 16.213], [6.85, 4.765, 14.065], [5.407, 7.358, 15.796], [10.237, 8.583, 18.222], [2.402, 3.267, 19.932], [7.102, 1.611, 18.213], [0.938, 6.793, 14.171], [1.842, 1.747, 14.844], [9.226, 8.385, 16.339], [3.522, 8.408, 16.176], [6.356, 0.104, 16.3], [4.829, 1.29, 15.787], [5.052, 6.516, 13.89], [4.817, 3.072, 16.669], [9.621, 8.261, 14.347], [0.354, 7.044, 16.275], [8.02, 6.639, 16.351], [1.072, 3.212, 13.604], [8.686, 4.868, 15.374], [5.036, 3.169, 12.948]]}, "structure_after_r2SCAN": {"cell_angstrom": [10.5, 10.5, 29.0], "elements": "O O Si O Si O Si O O O O Si O Si O O Si O O O O O O Si O O O O Si O O O Si Si Si O O Si O O Si O Si O O Si Si O O Si O Si Si O Si Si O O O O O O O O O O O Si O O Si Si O O Hf Hf O O O Hf Hf O O O O Hf Hf O Hf O Hf Hf O O O O O O O Hf Hf O O O O O O O O O Hf Hf O O O Hf Hf O O Hf O Hf O O O O Hf O Hf Hf O Hf Hf O O O O O Hf O Hf O O O Lu O O O O O Lu O Sc Lu O Sc Lu O O O O Lu Lu O", "tags": "00001100111011010101000000110000100001011011001110101111010001100100101011122122111212212221211121221111211112211212122221222111222112221212122111111111111111111111", "positions_angstrom": [[2.664, 7.051, 7.48], [5.564, 3.476, 7.951], [6.219, 0.589, 6.981], [2.446, 10.055, 8.891], [4.226, 3.78, 11.833], [8.775, 1.575, 10.14], [6.163, 3.412, 6.45], [1.375, 8.033, 5.447], [1.043, 9.704, 13.706], [6.637, 6.519, 10.037], [9.818, 8.764, 11.815], [8.824, 4.387, 7.268], [4.79, 5.331, 11.766], [8.998, 1.55, 13.22], [7.292, 1.156, 8.093], [0.796, 2.64, 10.074], [5.41, 6.345, 5.957], [4.106, 7.047, 9.866], [6.736, 7.254, 5.648], [1.062, 8.039, 10.016], [0.376, 8.959, 7.698], [8.032, 5.595, 7.948], [9.531, 3.603, 8.509], [0.558, 3.048, 8.531], [3.46, 4.846, 8.529], [6.916, 9.828, 6.246], [5.458, 4.965, 18.155], [6.286, 0.407, 10.577], [0.179, 8.973, 6.1], [4.008, 6.889, 5.263], [3.392, 2.081, 8.551], [5.607, 4.732, 5.633], [10.32, 1.417, 10.564], [7.649, 8.38, 6.438], [3.836, 6.4, 8.407], [9.908, 4.815, 6.128], [5.872, 1.86, 5.984], [2.057, -0.197, 14.893], [5.21, 6.528, 7.556], [0.482, 6.412, 12.028], [6.632, 2.96, 13.604], [7.77, 8.082, 8.049], [5.301, 6.732, 10.955], [9.206, 6.92, 9.991], [9.162, 8.438, 5.801], [3.307, 0.58, 7.929], [7.901, 6.792, 9.053], [3.647, 9.874, 14.836], [10.339, 1.661, 12.2], [0.934, 4.253, 6.022], [2.739, 3.682, 12.385], [4.21, 3.451, 8.815], [7.36, 0.998, 9.693], [8.898, -0.04, 13.538], [1.022, 9.37, 9.13], [9.994, 9.237, 13.344], [0.987, 2.714, 5.401], [4.578, 3.262, 10.36], [1.383, 4.032, 7.552], [1.86, 5.415, 5.389], [4.829, 0.07, 7.677], [0.244, -0.011, 10.025], [1.704, 9.501, 16.294], [2.594, 0.757, 6.474], [7.766, 3.491, 6.469], [7.801, 2.399, 12.556], [0.278, 0.039, 5.593], [2.464, 6.873, 5.86], [5.526, 7.582, 12.28], [0.528, 1.597, 7.782], [10.388, 7.452, 10.998], [1.073, 1.298, 6.252], [9.464, 2.269, 14.586], [10.116, 4.554, 17.93], [8.872, 4.722, 19.572], [2.482, 8.152, 23.247], [1.011, 8.155, 21.853], [7.644, 8.371, 17.781], [8.982, 8.163, 21.646], [2.484, 1.15, 23.246], [8.791, 8.241, 19.535], [10.096, 10.052, 19.872], [7.813, 3.299, 16.76], [1.336, 9.903, 23.667], [9.897, 1.499, 18.0], [2.483, 4.648, 23.244], [10.399, 2.901, 22.131], [1.909, 1.324, 17.934], [7.736, 4.653, 23.231], [3.781, 6.4, 23.617], [5.146, 6.402, 22.141], [3.414, 1.002, 19.383], [3.779, 9.901, 23.622], [7.682, 3.156, 19.618], [2.206, 4.738, 18.287], [7.73, 6.355, 19.319], [8.982, 1.152, 21.649], [9.582, 9.991, 16.481], [1.014, 4.65, 21.848], [5.143, 9.902, 22.144], [3.832, 4.518, 19.498], [7.6, 9.888, 19.815], [4.453, 0.406, 17.75], [4.424, 6.386, 20.088], [3.728, 8.156, 21.661], [3.132, 6.732, 14.512], [10.315, 6.346, 19.979], [4.953, 2.798, 19.748], [6.594, 1.757, 14.676], [6.258, 8.153, 21.848], [5.147, 2.901, 22.14], [0.988, 3.0, 18.533], [10.199, 2.944, 20.075], [6.26, 1.15, 21.854], [0.367, 4.542, 14.443], [10.401, 6.402, 22.13], [3.654, 8.234, 19.547], [9.033, 6.405, 23.599], [6.59, 9.9, 23.666], [7.735, 8.153, 23.232], [8.986, 4.654, 21.646], [6.481, 6.643, 17.475], [1.336, 2.902, 23.668], [9.031, 9.905, 23.609], [3.732, 1.149, 21.66], [2.288, 9.77, 19.388], [0.582, -0.288, 17.926], [2.56, 7.377, 18.054], [7.737, 1.151, 23.237], [10.398, 9.905, 22.134], [3.78, 2.898, 23.616], [6.199, 9.885, 18.23], [8.642, 1.258, 19.593], [6.26, 4.653, 21.846], [6.591, 2.906, 23.662], [1.338, 6.399, 23.662], [5.037, 8.139, 18.034], [9.03, 2.904, 23.602], [0.85, 6.326, 18.05], [3.732, 4.648, 21.66], [6.206, 3.068, 17.921], [1.014, 1.153, 21.852], [6.592, 6.404, 23.66], [4.861, 9.903, 20.021], [8.207, 1.108, 16.155], [7.013, 4.462, 14.121], [5.488, 7.007, 15.777], [10.295, 8.153, 18.157], [2.467, 2.841, 19.872], [7.171, 1.199, 18.161], [1.035, 6.484, 14.076], [1.996, 1.407, 14.847], [9.273, 7.998, 16.277], [3.592, 8.05, 16.154], [6.45, -0.28, 16.23], [4.923, 0.901, 15.697], [5.16, 6.24, 13.866], [4.887, 2.667, 16.588], [9.705, 7.967, 14.284], [0.386, 6.633, 16.183], [8.084, 6.262, 16.338], [1.225, 2.879, 13.59], [8.87, 4.512, 15.444], [5.178, 3.035, 12.903]]}, "run_times": ["melt and quench of 2 cells with the learned potential PET-MAD, 64 runs (164 atoms): 2,024 to 5,140 s each on 4 vCPUs (AMD EPYC, Intel Xeon).", "r²SCAN relaxation, 128 runs (164 atoms): 130 to 1,020 s each on 16 vCPUs (AMD EPYC, Intel Xeon).", "HSE06 single point, 4 runs (164 atoms): 425 to 596 s each on 16 vCPUs (AMD EPYC)."]}